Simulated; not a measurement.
{"conductor": "CuAl2 (θ phase)", "boundary": "(101)[010] symmetric tilt boundary", "disorientation_deg": 77, "guest": "B as an interstitial", "series": ["The resistance that guests add to the (101)[010] symmetric tilt boundary of CuAl2 (θ phase)", "The resistance that B adds to conductors' grain boundaries"], "method": "Landauer transmission at zero bias between two semi-infinite perfect crystals, from plane-wave PAW DFT in our DFT code, in r²SCAN, PBEsol and LAK (the meta-GGA of Lebeda, Aschebrock and Kümmel), all on one structure. The junction's potential comes from a slab of 82 atoms, with about 15 Å or more of each crystal, k-points that span 38 Å or more, a Gaussian smearing of 0.1 eV and no search for lower electronic states. Each crystal's potential comes from a bulk run of its own. The plane waves fade out smoothly around 450 eV in r²SCAN, 360 eV in PBEsol and 570 eV in LAK. The conductance per area, G, is averaged over the electrons' energies at 300 K, with the atoms at rest, and is summed over 1,821 inequivalent k-points in r²SCAN, which the program refined. With G₁ and G₂ the perfect crystals' ballistic conductances, the specific resistance is 1/G − (1/G₁ + 1/G₂)/2, a formula that takes the arriving electrons' directions to be randomised. 1 fΩ m² is 10⁻¹⁵ Ω m². Those sizes and methods are of the cell with 4.34 guests per nm². The clean boundary has the same cutoffs, in its own repeat.", "structure_found_by": "The clean boundary is flat, ordered and at 0 K. 2,770 trials on interatomic potentials, ranked by the learned potential PET-MAD, proposed its forms, at the crystal's own composition. r²SCAN relaxed the best in a periodic bicrystal, whose boundaries are about 13 Å apart, and this is the lowest that ended soundly, or the simplest that ties with it. It was then set between two perfect crystals at r²SCAN's lattice, which were held at the offset of that bicrystal's grains, and r²SCAN relaxed the 21 Å between them again, in a slab with about 7 Å or more of each. At 1.08 guests per nm², a learned potential proposed the guest's sites, r²SCAN relaxed 6 of them, and the lowest sound one was taken. Each denser cell starts from that site in a smaller repeat, with no new search, so it needn't be the lowest form at its coverage, and whether it would form wasn't calculated. Every cell was relaxed as a bicrystal with guests at one of its two boundaries, whose grains could part and slide, and then between perfect crystals as the clean one was. The guests are an ordered array, and not a random one. The dilute guest had no moment over 0.1 μB, so no cell has spin.", "tests": "On 15 ordered grain boundaries in 11 conductors, 25 Å of each crystal in the slab changed the resistance by at most 0.5%. Relaxing a region about 10 Å thicker around each of those boundaries changed its resistance by at most 2%. As a second code, SIESTA with TBtrans repeated 200 of our smaller ordered boundaries in PBEsol, on the same structures and by the same formula. Of those, 95 had a guest, and 183 were drawn at random. It gave no result on 2 more. Our DFT code's whole resistance differed from SIESTA's by a median 1.3%, and by at most 20%. In seven null tests, in which the guest was the host's own atom in a shaken supercell, the resistance came within 1.5% of the clean boundary's, and our margin for a real change is twice that. Without the refined run, what the guests add in the main method moved by a median 0.2% of the clean boundary's resistance, and by at most 3%, in 51 cells of 19 cases. A null test at copper's coherent twin was then 3.6% off, so without that run the margin is 7% at a boundary that reflects under a tenth.", "lab_check": "We found no usable measurement of what a known amount of an impurity adds to a boundary's resistance. On elemental metals' clean boundaries this method missed its lab check, as in earlier studies, since real polycrystals resisted up to several times as much.", "the_dilute_site": {"about": "In r²SCAN, PBEsol and RPBE, on r²SCAN's structures, scaled to each method's lattice, at a fixed length and at 0 K. A negative energy favours the boundary over the guest's lowest such site in the bulk. In 20 tests, twice the area moved such an energy by about 0.04 eV on average (3 to 6% of the mean size), and by 0.2 eV at most. The lab check above isn't of these energies.", "sort": "an added atom", "distance_from_the_boundary's_plane_A": 1.47, "segregation_energy_eV": {"r²SCAN": -0.39, "PBEsol": -0.39, "RPBE": -0.3}}, "by_coverage": [{"guests_per_nm2": 1.08, "guests'_spacing_along_their_rows_and_between_those_A": [9.8, 9.5], "doubts": ["Some of these results are doubtful; see the notes after them."], "results": {"r²SCAN": {"specific_resistance_fOhm_m2": 0.734, "conductance_per_fOhm_m2": 0.569, "perfect_crystal's_ballistic_conductance_per_fOhm_m2": 0.978, "percent_of_channels_reflected": 41.8, "program's_estimate_of_the_k_sum's_error_in_the_conductance_percent": 0.8}, "PBEsol": {"specific_resistance_fOhm_m2": 0.691, "conductance_per_fOhm_m2": 0.5952, "perfect_crystal's_ballistic_conductance_per_fOhm_m2": 1.01, "percent_of_channels_reflected": 41.1, "program's_estimate_of_the_k_sum's_error_in_the_conductance_percent": 0.7}, "LAK": {"specific_resistance_fOhm_m2": 0.752, "conductance_per_fOhm_m2": 0.5568, "perfect_crystal's_ballistic_conductance_per_fOhm_m2": 0.958, "percent_of_channels_reflected": 41.9, "program's_estimate_of_the_k_sum's_error_in_the_conductance_percent": 0.8}}, "clean_boundary's_specific_resistance_fOhm_m2": {"r²SCAN": 0.669, "PBEsol": 0.637, "LAK": 0.677}, "added_resistance_fOhm_m2": {"r²SCAN": 0.066, "PBEsol": 0.054, "LAK": 0.075}, "added_as_percent_of_the_clean": {"r²SCAN": 10, "PBEsol": 8, "LAK": 11}, "agreement": "All 3 methods with a value have it raise the resistance, by 8% to 11%.", "in_r²SCAN": {"guest's_neighbours_within_1.25_times_its_shortest_bonds_A": {"Al": [2.14, 2.18, 2.2, 2.29, 2.4], "Cu": [2.22, 2.32]}, "widening_over_the_clean_boundary_A": 0.05, "grains'_slide_from_the_start_A": 0.09, "largest_change_in_a_distance_under_3.5_A_from_the_start_A": 0.04, "guest's_Bader_charge_e": "left out, as the program doubted its basins"}, "notes_on_the_results": {"doubts": ["In r²SCAN and PBEsol and LAK this cell or the clean one lacks the second, refined self-consistent run, so their difference is less sure."]}}, {"guests_per_nm2": 4.34, "guests'_spacing_along_their_rows_and_between_those_A": [4.9, 4.7], "doubts": ["Some of these results are doubtful; see the notes after them."], "results": {"r²SCAN": {"specific_resistance_fOhm_m2": 0.931, "conductance_per_fOhm_m2": 0.5118, "perfect_crystal's_ballistic_conductance_per_fOhm_m2": 0.977, "percent_of_channels_reflected": 47.6, "program's_estimate_of_the_k_sum's_error_in_the_conductance_percent": 0.7}, "PBEsol": {"specific_resistance_fOhm_m2": 0.885, "conductance_per_fOhm_m2": 0.5342, "perfect_crystal's_ballistic_conductance_per_fOhm_m2": 1.01, "percent_of_channels_reflected": 47.3, "program's_estimate_of_the_k_sum's_error_in_the_conductance_percent": 0.7}, "LAK": {"specific_resistance_fOhm_m2": 0.957, "conductance_per_fOhm_m2": 0.4993, "perfect_crystal's_ballistic_conductance_per_fOhm_m2": 0.957, "percent_of_channels_reflected": 47.8, "program's_estimate_of_the_k_sum's_error_in_the_conductance_percent": 0.6}}, "clean_boundary's_specific_resistance_fOhm_m2": {"r²SCAN": 0.669, "PBEsol": 0.637, "LAK": 0.677}, "added_resistance_fOhm_m2": {"r²SCAN": 0.262, "PBEsol": 0.247, "LAK": 0.281}, "added_as_percent_of_the_clean": {"r²SCAN": 39, "PBEsol": 39, "LAK": 41}, "agreement": "All 3 methods with a value have it raise the resistance, by 39% to 41%.", "in_r²SCAN": {"guest's_neighbours_within_1.25_times_its_shortest_bonds_A": {"Cu": [2.16, 2.3], "Al": [2.17, 2.2, 2.21, 2.32, 2.57]}, "widening_over_the_clean_boundary_A": 0.18, "grains'_slide_from_the_start_A": 0.52, "largest_change_in_a_distance_under_3.5_A_from_the_start_A": 0.29, "guest's_Bader_charge_e": -2.45}, "notes_on_the_results": {"doubts": ["From its start at the searched site the grains slid by 0.5 Å, and neighbours' distances changed by up to 0.3 Å. So the boundary has changed its form, and the added resistance includes that.", "In r²SCAN and PBEsol and LAK this cell or the clean one lacks the second, refined self-consistent run, so their difference is less sure."]}}], "the_boundary": {"about": "In r²SCAN, for the clean boundary in the periodic bicrystal. A bond joins unlike atoms within 3.2 Å. An atom is disturbed if its neighbours lie, as a root mean square, over a tenth of the shortest bond from their places in either grain. So small an energy is sensitive to the k-points. ", "lattice_constants_A": [6.001, 6.001, 4.8], "energy_J_m2": 0.232, "excess_volume_A3_per_A2": 0.16, "repeat's_area_A2": 23.1, "the_boundary's_plane_is": "a mirror", "disturbed_atoms_per_nm2": 13.0, "net_bonds_missing_per_nm2": 0.0, "shortest_distances_A": {"bicrystal": {"Al–Al": 2.66, "Al–Cu": 2.4, "Cu–Cu": 2.41}, "bulk": {"Al–Al": 2.7, "Al–Cu": 2.56, "Cu–Cu": 2.4}}}, "structure_at_4.34_guests_per_nm2": {"guest's_place_among_the_atoms_between_counted_from_0": 15, "repeat_in_the_plane_A": [[3.0007, 3.8423, 0.0], [-3.0007, 3.8423, 0.0]], "lower_crystal": {"fills_the_heights_below_A": 2.901, "vectors_A": [[3.0007, 3.8423, 0.0], [-3.0007, 3.8423, 0.0], [0.0, 2.9978, 3.7484]], "atoms_A": [["Cu", -6.034, 4.607, 7.586], ["Cu", -6.034, 6.105, 9.46], ["Al", -2.077, 3.111, 7.246], ["Al", -6.989, 3.759, 9.8], ["Al", -5.078, 2.26, 7.926], ["Al", -3.989, 4.61, 9.12]]}, "atoms_between_A": [["Al", 0.923, 3.95, 3.49], ["Cu", -0.034, 1.608, 3.832], ["Al", -2.072, 3.109, 4.175], ["Al", -0.976, 5.443, 5.352], ["Cu", -0.024, 3.09, 5.709], ["Al", 2.021, 4.59, 6.038], ["Al", -2.067, 3.094, 7.219], ["Cu", 0.002, 4.587, 7.564], ["Al", 0.967, 2.239, 7.906], ["Al", 2.082, 4.574, 9.12], ["Cu", 0.034, 6.078, 9.443], ["Al", -0.936, 3.72, 9.701], ["Al", 1.05, 2.234, 10.931], ["Cu", -2.802, 3.778, 11.396], ["Al", 0.852, 5.197, 11.706], ["B", -0.58, 3.382, 11.854], ["Cu", -0.195, 1.815, 13.287], ["Al", 1.981, 3.123, 13.385], ["Al", -1.123, 4.195, 13.793], ["Al", 0.802, 5.658, 15.06], ["Cu", -0.16, 0.383, 15.356], ["Al", 0.703, 2.709, 15.746], ["Al", -1.172, 4.22, 16.933], ["Cu", -0.213, 6.556, 17.241], ["Al", 1.829, 5.056, 17.599], ["Al", 0.735, 2.721, 18.788], ["Cu", -0.222, 5.069, 19.133], ["Al", -2.266, 3.569, 19.471], ["Al", 1.823, 5.055, 20.668], ["Cu", -0.228, 3.565, 21.004], ["Al", -1.191, 5.914, 21.341], ["Al", -2.285, 3.571, 22.53], ["Cu", -0.241, 2.073, 22.883], ["Al", 0.713, 4.419, 23.221]], "upper_crystal": {"fills_the_heights_above_A": 23.814, "vectors_A": [[-3.0007, -3.8423, 0.0], [3.0007, -3.8423, 0.0], [0.0, -2.9978, 3.7484]], "atoms_A": [["Cu", 5.754, 3.574, 21.003], ["Cu", 5.754, 2.075, 22.877], ["Al", 1.798, 5.07, 20.662], ["Al", 6.71, 4.421, 23.217], ["Al", 4.799, 5.92, 21.343], ["Al", 3.709, 3.571, 22.537]]}}, "run_times": ["r²SCAN relaxation between two leads, in our DFT code (57 atoms): 10 s on one H200.", "r²SCAN relaxation of a bicrystal and its third vector, in our DFT code (169 atoms): 187 s on 32 vCPUs (AMD EPYC).", "r²SCAN relaxation of a bicrystal and its third vector, in our DFT code (168 atoms): 11 s on one H200.", "r²SCAN relaxation between two leads, in our DFT code, 2 runs (58 to 229 atoms): 49 to 252 s each on 32 vCPUs (AMD EPYC).", "r²SCAN transmission in our DFT code, 2 runs (82 to 325 atoms): 73 to 339 s each on one H100.", "PBEsol transmission in our DFT code, 2 runs (82 to 325 atoms): 61 to 296 s each on one H100.", "LAK transmission in our DFT code, 2 runs (82 to 325 atoms): 98 to 468 s each on one H100.", "r²SCAN transmission in our DFT code (81 atoms): 820 s on 32 vCPUs (Intel Xeon).", "PBEsol transmission in our DFT code (81 atoms): 2,052 s on 32 vCPUs (Intel Xeon).", "LAK transmission in our DFT code (81 atoms): 1,171 s on 32 vCPUs (AMD EPYC).", "r²SCAN relaxation of a bicrystal and its third vector, in our DFT code, 2 runs (42 to 43 atoms): 17 to 28 s each on 16 vCPUs (AMD EPYC)."]}